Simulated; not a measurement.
{"formula": "RbK2Tl3Br6", "space_group": "C2/m", "property": "electric field gradients and quadrupole couplings", "method": {"name": "r²SCAN+rVV10", "program": "dft", "known_error": "In our tests on 74 crystals, 83 quadrupole couplings of various elements lay typically 10% from the measured ones, and within 25% four times in five, though small ones can be far off."}, "notes": ["The gradients are for atoms at rest. Vzz is the tensor's principal value of largest size. A coupling is the size of eQVzz/h, for the isotope's tabulated quadrupole moment Q (Stone, IAEA, INDC(NDS)-0833, 2021). A site's number counts its element's sites in the structure's order.", "Spin–orbit coupling is left out, which can move the gradients at and beside Tl. In our tests it moved some heavy elements' by next to nothing, and Bi's in Bi₂Se₃ by over half.", "We haven't compared a gradient at Tl1 and Tl2 with measurement, so the known error doesn't cover it.", "The remaining notes are on the crystal's structure and ground state.", "Without spin–orbit coupling, the gap in r²SCAN+rVV10 of a halide of Tl or Pb is typically about 10% too narrow.", "With spin–orbit coupling a gap in r²SCAN+rVV10 is usually too narrow, so it needn't be nearer the real one than the gap without."], "caution": "Some of these results are doubtful; see the notes after them.", "structure": {"cell": {"a": 20.451, "b": 4.672, "c": 9.407, "beta": 103.56}, "sites": [["Rb", "2a", 0, 0, 0], ["K", "4i", 0.3319, 0, 0.6637], ["Tl", "2c", 0, 0, 0.5], ["Tl", "4i", 0.3344, 0, 0.1678], ["Br", "4i", 0.1682, 0, 0.5815], ["Br", "4i", 0.1703, 0, 0.0916], ["Br", "4i", 0.4959, 0, 0.7433]], "relaxed_in": "r²SCAN+rVV10", "starting_structure": "a calculated one from the Alexandria database"}, "values": {"sites": {"Rb": {"Vzz_1e21_V_per_m2": -0.81, "asymmetry": 0.63, "isotope": "87Rb", "quadrupole_coupling_size_MHz": 2.62, "highest_NQR_line_MHz": 1.39}, "K": {"Vzz_1e21_V_per_m2": -0.21, "asymmetry": 0.39, "isotope": "39K", "quadrupole_coupling_size_MHz": 0.307, "highest_NQR_line_MHz": 0.157}, "Tl1": {"Vzz_1e21_V_per_m2": 2.68, "asymmetry": 0.12}, "Tl2": {"Vzz_1e21_V_per_m2": -1.38, "asymmetry": 0.61}, "Br1": {"Vzz_1e21_V_per_m2": -0.84, "asymmetry": 0.98, "isotope": "79Br", "quadrupole_coupling_size_MHz": 6.27, "highest_NQR_line_MHz": 3.6}, "Br2": {"Vzz_1e21_V_per_m2": -0.45, "asymmetry": 0.77, "Vzz_axis": "along b", "isotope": "79Br", "quadrupole_coupling_size_MHz": 3.4, "highest_NQR_line_MHz": 1.86}, "Br3": {"Vzz_1e21_V_per_m2": 0.65, "asymmetry": 0.25, "Vzz_axis": "at 32° to its shortest bond (to K)", "isotope": "79Br", "quadrupole_coupling_size_MHz": 4.87, "highest_NQR_line_MHz": 2.46}}}, "ground_state": {"method": "r²SCAN+rVV10", "program": "dft", "energy_above_hull_meV_per_atom": 22, "magnetic_order": "none"}, "notes_on_the_results": {"notes": ["By Löwdin's projections, Br1's p orbital along the axis of Vzz holds 1.86 electrons, and the two across it 1.86 each on average; Br2's p orbital along the axis of Vzz holds 1.86 electrons, and the two across it 1.85 each on average; Br3's p orbital along the axis of Vzz holds 1.86 electrons, and the two across it 1.86 each on average. These counts move charge from anions to cations, so they compare only between sites with like neighbours, and to about 0.03 electron. In our tests an imbalance of under 0.2 electron followed the gradient poorly.", "Where the asymmetry is near 1, Vzz's sign and axis say little."]}, "run_times": {"this_property": ["r²SCAN+rVV10 single point with electric field gradients (12 atoms, 96 k-points): 9 s on 16 vCPUs (Intel Xeon).", "r²SCAN+rVV10 single point (12 atoms, 96 k-points): 14 s on 16 vCPUs (Intel Xeon).", "Together these used 6.1 vCPU-minutes."]}}